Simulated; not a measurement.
{"formula": "Cr2RuN", "space_group": "R3m", "property": "magnetocrystalline anisotropy and orbital moments", "method": {"name": "r²SCAN with spin–orbit coupling, in the projected form, by second variation, summed by tetrahedra, without the spins' canting", "program": "dft", "known_error": "On 20 ferromagnetic metals in our tests, given their measured structures and orders, it had the measured easy direction for 16 and the anisotropy constant within a factor of two for 10, but another order can reverse its sign. r²SCAN has no unique form for spins that can tilt. On 60 random magnets with small cells, in the DFT code but with smearing, older PAW data and coarser k-meshes, the spin–orbit part in its multicollinear form, which we trust less, differed from the projected form's by a median of 21%, and had the other sign for 6."}, "notes": ["The anisotropy is for 0 K, and includes the dipolar energy. We haven't tested the orbital moments against measurements.", "The remaining notes are on the crystal's structure and ground state.", "A non-collinear magnetic order, of which none was calculated, may be lower.", "r²SCAN can give a metal moments that are too large, or that the real one lacks, and can choose the wrong order.", "r²SCAN puts the magnetic metals Cr, Fe and Co too low in energy beside many of their compounds, so this crystal's energy above the hull may be too high."], "caution": "Some of these results are doubtful; see the notes after them.", "values": {"anisotropy_constant_MJ_per_m3": 0.14, "anisotropy_energy_meV_per_magnetic_atom": 0.019, "easy_axis": "b", "hard_axis": "[1 0.50 0.10]", "direction_is_clear_of_the_k_point_error": false, "orbital_moments_μB": {"spins along b": {"Cr1": -0.007, "Cr2": -0.006, "Ru": 0.007}, "spins along [1 0.50 −0.14]": {"Cr1": -0.013, "Cr2": -0.004, "Ru": -0.003}}}, "structure": {"cell": {"a": 2.757, "c": 19.9}, "sites": [["Cr", "3a", 0, 0, 0], ["Cr", "3a", 0, 0, 0.2114], ["Ru", "3a", 0, 0, 0.4408], ["N", "3a", 0, 0, 0.6042]], "relaxed_in": "r²SCAN", "starting_structure": "a calculated one from the Alexandria database"}, "ground_state": {"method": "r²SCAN", "program": "dft", "energy_above_hull_meV_per_atom": 138, "magnetic_order": "antiferromagnetic"}, "notes_on_the_results": {"notes": ["In the calculated order, spins are opposed in 2/3 of the Cr1–Cr1 pairs at 2.76 Å and in 2/3 of the Cr2–Cr2 pairs at 2.76 Å. An element's sites are numbered as they come in the structure. The real crystal's pattern can be another.", "Spin–orbit coupling is added to the collinear state by second variation. In r²SCAN the spin moments within atomic spheres are Cr1 ±2.09, Cr2 ±1.62, Ru ±0.09 μB.", "The easiest direction comes out as b. Spins along [1 0.50 −0.14] cost 0.0192 meV per magnetic atom more, and along [1 0.50 0.10], the hardest, 0.2446. The barrier between the first two is K = 0.141 MJ/m³, to within about 0.071 from the k-points and how they are summed. K is too near its error, so which direction is easier isn't settled. The order has less symmetry than the crystal, and this is for the domain whose spins are reversed by the shortest step along [110] and kept by that along b.", "In meV per magnetic atom, the energy along [1 0.50 −0.14] less that along b is made of −0.0107 from spin–orbit coupling in second variation with smearing, +0.0035 from removing the smearing and +0.0264 from the dipolar fields between the atoms (without a sample's shape). Half the change in each element's spin–orbit energy is Cr −0.0479, Ru +0.0368, N +0.0007. That splits what two elements cause together equally between them, and would add up to the first part if second order were exact.", "Orbital moments are means over a site's atoms, projected on orthogonalised (Löwdin) atomic orbitals, in second variation, and positive where parallel to the atom's spin.", "The elements' parts nearly cancel, so second variation may be far off a self-consistent result.", "The dipolar part is summed over the spin density of the run without spin–orbit coupling. It leaves out each atom's field on itself, taking an atom to be all the points that lie nearest to it.", "In its projected form, r²SCAN sees the spin density only along the direction that is being tested, so a tilt of the spins away from that direction has no exchange field. Symmetry lets the spins cant when they lie along some of these directions. The projected form leaves out the energy of that canting, which can exceed the whole anisotropy, and reverse its sign.", "The finest k-mesh has 3,456 points. The directions' energies are summed on it by tetrahedra, which have no smearing but converge more slowly with the k-mesh. The density, the spin and orbital moments and the elements' shares have a Gaussian smearing of 0.1 eV. The PAW data and the cutoff, of 561 eV, are the defaults of the DFT code.", "The remaining notes are on the crystal's structure and ground state.", "In its magnetic order, a distortion strains the crystal by up to 1.3% and shifts atoms by up to 0.06 Å, which is averaged out in the structure that is given."]}, "run_times": {"this_property": ["r²SCAN single point (8 atoms, 432 k-points, spin-polarised): 99 s on 4 vCPUs (Intel Xeon).", "NumPy and SciPy, dipolar sum over the spin density: 6 s on 4 vCPUs (Intel Xeon).", "r²SCAN single point with force-theorem magnetic anisotropy, continued from the converged state (8 atoms, 432 k-points, 3,456-point k-mesh for the non-self-consistent bands, spin-polarised): 29 min on 4 vCPUs (Intel Xeon).", "Together these used 2.1 vCPU-hours."]}}